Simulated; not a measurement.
{"material": "P4₂/mnm MgF₂(110) on Fm-3m VN(100)", "what": "A dielectric film's permittivity, and the inverse capacitance of its ideal interface, calculated in r²SCAN+rVV10", "check_against_measurements": "The interface capacitance from this method failed its check against measurements, so it is only an ideal, abrupt interface's and shouldn't be taken for a real device's. On six measured capacitors it did worse than guessing, being about 60 m²/F too low for two of amorphous Al₂O₃, for which sapphire stood in, and from 7 too low to 9 too high for the others. The permittivities were far better than guessing, but also missed the bars that were set beforehand: the static one through a few crystals with soft modes, and the electronic one narrowly.", "cell": {"method": "Both lattices are from r²SCAN+rVV10 in VASP, and the electrode is strained to fit the film. This is the pair's smallest fit, whose faces needn't be those that would grow. The learned potential PET-MAD, with D3's dispersion, relaxed 32 placings and chose the endings and how the two lie. r²SCAN+rVV10 in our DFT code then relaxed the stack to 0.01 eV/Å, within any symmetry that it nearly had, and with the electrode's last 3 Å held where that potential left it. The DFT runs have no spin. It wasn't searched for unstable modes, and nothing tests whether the two would react.", "film": {"bulk_lattice_lengths_A": [4.586, 4.586, 3.027], "atoms": 126, "thickness_between_outer_atoms_A": 22.1, "plane_at_the_interface_before_relaxing": "3 F"}, "electrode": {"bulk_lattice_lengths_A": [4.099, 4.099, 4.099], "atoms": 70, "thickness_between_outer_atoms_A": 8.5, "plane_at_the_interface_before_relaxing": "7 V and 7 N", "strain_in_the_plane": "+4.4% and −4.1%"}, "shortest_distance_across": "2.14 Å, from the electrode's V to the film's F"}, "definitions": "The permittivity is along the film's normal. For a film of thickness t, 1/C per area is t/(ε ε₀) plus this one interface's inverse capacitance, and a capacitor's other interface adds its own. t counts from where the film would begin if all its atoms had the density of its middle, and each Å by which that plane is moved into the film adds 11.29/ε m²/F. A negative value only means that the film acts thinner than t. The added oxide thickness is the same quantity in Å of SiO₂. The electrode's imperfect screening is included. A small part of that, the Fermi level's rise within its bands, was worked out from its levels outside the program. Here t counts from 1.39 Å above the electrode's highest atom. Our DFT code's own output counts t from the input's dielectric_boundary, midway between the two sides, and lacks that small part, so it prints another value.", "with_relaxed_ions": {"method": "r²SCAN+rVV10, on 9×2 k-points with 0.15 eV of Gaussian smearing. A charged sheet over the film draws in 3×10¹² electrons per cm², and the values come from a straight line through the potential's change in the film. The ions relax in its field, at 0 K, with the film free along its normal and in shear but clamped in its plane. Constant forces cancel those that the first relaxation left.", "program": "Our DFT code (PAW, 500 eV)", "known_error": "The permittivity was a median of 4% from measurements at room temperature, on 39 crystals, but four of the five measured above 30 came out 18 to 110% too high. The inverse capacitance failed its check, and in trials on about 40 stacks a thicker film, a tighter relaxation or an electrode's finer k-mesh moved it by up to 0.8 m²/F, but for one that then fell into another structure.", "errors_from_the_lines_bend_and_any_leak_alone": {"permittivity": 0.03, "inverse_capacitance_m2_per_F": 0.1}, "static_permittivity": 5.39, "inverse_interface_capacitance_m2_per_F": -0.4, "added_oxide_thickness_A": -0.2}, "with_frozen_ions": {"method": "r²SCAN+rVV10, on 9×2 k-points with 0.15 eV of Gaussian smearing. A charged sheet over the film draws in 3×10¹² electrons per cm², and the values come from a straight line through the potential's change in the film. The ions are frozen.", "program": "Our DFT code (PAW, 500 eV)", "known_error": "The permittivity was 5% too high on average, against 36 measured crystals. This inverse capacitance wasn't compared with measurements. A k-mesh twice as fine moved it by up to 0.3 m²/F on ten electrodes. VASP repeated it within 0.5 on five of the six stacks that had a value in both codes.", "errors_from_the_lines_bend_and_any_leak_alone": {"permittivity": 0.001, "inverse_capacitance_m2_per_F": 0.04}, "electronic_permittivity": 1.96, "inverse_interface_capacitance_m2_per_F": 1.8, "added_oxide_thickness_A": 0.6}, "bulk_crystal": {"method": "The dielectric response of the film's bulk crystal in r²SCAN+rVV10, along the film's normal, at 0 K and in a fixed cell", "program": "our DFT code", "known_error": "Against measurements, the electronic value was 5% too high on average (41 crystals). The static one was a median of 5% off (43), but up to 60% too high where a mode is soft, and over three times too high in rutile.", "pressure_at_this_lattice_GPa": 1.2, "static_permittivity": 5.29, "electronic_permittivity": 1.96}, "structure": {"about": "As relaxed above. The first 126 atoms are the film's.", "cell_in_the_plane_A": [[3.027, 0.0], [0.0, 19.458]], "symbols": "F Mg Mg F F F F Mg Mg F F F F Mg Mg F F F F Mg Mg F F F F Mg Mg F F F F Mg Mg F F F F Mg Mg F F F F Mg Mg F F F F Mg Mg F F F F Mg Mg F F F F Mg Mg F F F F Mg Mg F F F F Mg Mg F F F F Mg Mg F F F F Mg Mg F F F F Mg Mg F F F F Mg Mg F F F F Mg Mg F F F F Mg Mg F F F F Mg Mg F F F F Mg Mg F F F V N V N V N V N V N V N V N V N V N V N V N V N V N V N V N V N V N V N V N V N V N V N V N V N V N V N V N V N V N V N V N V N V N V N V N", "positions_A": "3.03 3.24 38.42; 0.01 0.00 36.98; 1.52 3.24 37.28; 1.52 5.26 37.19; 1.52 1.22 37.20; 3.03 3.24 35.86; 3.03 -0.01 35.07; 0.01 3.24 33.90; 1.52 0.00 33.77; 1.52 1.95 33.85; 1.52 4.53 33.85; 0.01 0.00 32.51; 0.01 3.24 31.90; 0.01 0.00 30.55; 1.52 3.24 30.61; 1.52 5.21 30.56; 1.52 1.28 30.57; 0.01 3.24 29.31; 0.01 -0.01 28.59; 0.01 3.24 27.34; 1.52 0.00 27.31; 1.52 1.96 27.33; 1.52 4.52 27.33; 0.01 0.00 26.04; 0.01 3.24 25.36; 0.01 0.00 24.08; 1.52 3.24 24.07; 1.52 5.21 24.06; 1.52 1.28 24.07; 0.01 3.24 22.78; 0.01 -0.03 22.12; 3.03 3.24 20.80; 1.52 0.00 20.85; 1.52 1.96 20.84; 1.52 4.52 20.83; 0.01 0.07 19.57; 3.03 3.23 18.82; 3.03 0.00 17.64; 1.52 3.23 17.48; 1.52 5.21 17.50; 1.52 1.25 17.49; 3.03 3.22 16.28; 3.03 9.74 38.38; 0.01 6.49 36.98; 1.52 9.73 37.25; 1.52 11.75 37.15; 1.52 7.71 37.18; 3.03 9.72 35.83; 3.03 6.49 35.07; 0.01 9.73 33.87; 1.52 6.49 33.77; 1.52 8.44 33.82; 1.52 11.02 33.81; 0.01 6.48 32.51; 0.01 9.74 31.86; 0.01 6.49 30.54; 1.52 9.73 30.57; 1.52 11.69 30.52; 1.52 7.77 30.56; 0.01 9.72 29.27; 0.01 6.49 28.59; 0.01 9.73 27.29; 1.52 6.49 27.31; 1.52 8.45 27.29; 1.52 11.01 27.28; 0.01 6.48 26.03; 0.01 9.75 25.31; 0.01 6.49 24.07; 1.52 9.73 24.01; 1.52 11.69 23.98; 1.52 7.77 24.06; 0.01 9.71 22.72; 0.01 6.51 22.11; 3.03 9.73 20.74; 1.52 6.48 20.83; 1.52 8.45 20.74; 1.52 11.01 20.75; 0.01 6.42 19.56; 0.01 9.80 18.77; 0.01 6.46 17.62; 1.52 9.67 17.44; 1.52 11.69 17.33; 1.52 7.70 17.66; 0.01 9.38 16.27; 3.03 16.20 38.39; 0.01 12.97 36.94; 1.52 16.21 37.25; 1.52 18.23 37.19; 1.52 14.20 37.15; 3.03 16.22 35.83; 3.03 12.97 35.03; 0.01 16.21 33.87; 1.52 12.97 33.73; 1.52 14.93 33.81; 1.52 17.50 33.82; 0.01 12.97 32.47; 0.01 16.21 31.87; 0.01 12.97 30.50; 1.52 16.21 30.57; 1.52 18.18 30.56; 1.52 14.25 30.52; 0.01 16.22 29.27; 0.01 12.97 28.53; 0.01 16.21 27.29; 1.52 12.97 27.24; 1.52 14.93 27.28; 1.52 17.49 27.29; 0.01 12.97 25.96; 0.01 16.19 25.31; 0.01 12.97 23.98; 1.52 16.21 24.02; 1.52 18.17 24.07; 1.52 14.25 23.98; 0.01 16.23 22.73; 0.01 12.97 22.00; 0.01 16.21 20.74; 1.52 12.97 20.71; 1.52 14.93 20.75; 1.52 17.49 20.75; 0.01 12.97 19.39; 0.01 16.13 18.77; 3.03 12.97 17.42; 1.52 16.27 17.45; 1.52 18.23 17.70; 1.52 14.26 17.33; 0.01 16.60 16.28; 0.01 17.18 6.24; 1.52 15.80 6.00; 1.52 15.79 8.04; 0.01 17.18 8.14; 0.01 17.10 10.23; 1.52 15.80 10.09; 1.52 15.77 12.12; 0.01 17.18 12.24; 0.01 17.25 14.19; 1.52 15.76 14.15; 0.01 14.40 6.24; 1.52 13.02 6.00; 1.52 13.01 8.04; 0.01 14.40 8.14; 0.01 14.50 10.20; 1.52 13.01 10.19; 1.52 13.01 12.29; 0.01 14.39 12.20; 0.01 14.31 14.08; 1.52 13.01 14.49; 0.01 11.62 6.24; 1.52 10.24 6.00; 1.52 10.23 8.04; 0.01 11.62 8.14; 0.01 11.56 10.19; 1.52 10.23 10.09; 1.52 10.25 12.11; 0.01 11.63 12.20; 0.01 11.71 14.07; 1.52 10.26 14.15; 0.01 8.84 6.24; 1.52 7.46 6.00; 1.52 7.45 8.04; 0.01 8.84 8.14; 0.01 8.93 10.24; 1.52 7.46 10.19; 1.52 7.45 12.32; 0.01 8.84 12.23; 0.01 8.78 14.16; 1.52 7.46 14.45; 0.01 6.07 6.24; 1.52 4.68 6.00; 1.52 4.67 8.04; 0.01 6.06 8.14; 3.03 6.06 10.12; 1.52 4.66 10.16; 1.52 4.70 12.26; 0.01 6.07 12.20; 0.01 6.10 14.11; 1.52 4.71 14.34; 0.01 3.29 6.24; 1.52 1.90 6.00; 1.52 1.89 8.04; 0.01 3.28 8.14; 0.01 3.22 10.28; 1.52 1.90 10.10; 1.52 1.83 12.15; 0.01 3.27 12.23; 3.03 3.38 14.14; 1.52 1.89 14.21; 0.01 0.51 6.24; 1.52 18.58 6.00; 1.52 18.57 8.04; 0.01 0.50 8.14; 0.01 0.57 10.22; 1.52 18.57 10.21; 1.52 18.56 12.36; 0.01 0.48 12.24; 0.01 0.42 14.12; 1.52 18.59 14.51"}, "run_times": ["structure search with the learned potential PET-MAD and D3 (196 atoms): 529 s on 16 vCPUs (AMD EPYC).", "r²SCAN+rVV10 relaxation of the stack in our DFT code (196 atoms): 1,083 s on 16 vCPUs (AMD EPYC).", "r²SCAN+rVV10 gating of the stack with frozen ions in our DFT code (196 atoms): 672 s on 32 vCPUs (AMD EPYC).", "r²SCAN+rVV10 gating of the stack in our DFT code, with no result: 2,886 s on 60 vCPUs (Intel Xeon).", "r²SCAN+rVV10 gating of the stack with relaxed ions in our DFT code (196 atoms): 1,556 s on 60 vCPUs (AMD EPYC).", "r²SCAN+rVV10 dielectric response of the bulk crystal in our DFT code (6 atoms): 23 s on 16 vCPUs (AMD EPYC)."]}